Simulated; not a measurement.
{"formula": "YIn(AsO4)2", "space_group": "I-4m2", "property": "relaxed structure and formation energy", "method": {"name": "r²SCAN", "program": "dft", "known_error": "On oxides and halides in our tests, it missed measured formation enthalpies by 0.07 eV per atom and volumes by 1% on average. Its competing phases and elements may have used any of our builds. Put on one zero, their energies agreed within 0.13 meV per atom in nine of ten, but about one magnetic run in fifty ended in another state."}, "notes": ["A learned potential took the relaxation's first steps, and DFT finished it. No distortion of lower symmetry was looked for, except any that an order of spins or orbitals brings, so the crystal may be unstable against one.", "The hull is built from a list of measured and predicted phases of these elements, in the same method. Most of those were relaxed by a learned potential and then loosely by DFT, which in a few left the potential's cell as it was.", "In our tests the cohesive energies of 22 transition metals missed by 0.4 eV per atom on average, and a compound carries its elements' errors in proportion.", "A label such as As1 counts that element's sites, in the structure's order.", "Our list of phases has no other structure of this formula, so none was compared.", "The gap in r²SCAN is typically 20 to 30% too narrow, by our tests."], "values": {"formation_energy_eV_per_atom": -2.084, "energy_above_hull_meV_per_atom": 27, "cohesive_energy_eV_per_atom": 5.0, "band_gap_eV": 3.35, "gap_is_direct": true, "least_direct_gap_eV": 3.35, "density_g_per_cm3": 5.28, "volume_Å3_per_atom": 12.63, "magnetic_order": "none", "dimensions_of_bonding": 3, "is_polar": false, "nearest_neighbours_Å": {"As–O": 1.69, "In–O": 2.25, "Y–O": 2.27}, "neighbours": {"Y": "8 O (4 at 2.27 and 4 at 2.39 Å)", "In": "8 O (4 at 2.25 and 4 at 2.36 Å)", "As1": "4 O at 1.69 Å [AsO₄ tetrahedron, angles 99 to 115°]", "As2": "4 O at 1.69 Å [AsO₄ tetrahedron, angles 96 to 116°]", "O1": "1 As at 1.69 Å, 1 In at 2.25 Å and 1 Y at 2.39 Å", "O2": "1 As at 1.69 Å, 1 Y at 2.27 Å and 1 In at 2.36 Å"}, "shortest_distances_of_other_pairs_Å": {"Y–In": 3.82}, "lowest_mixture_of_other_formulas": [{"formula": "InAsO4", "space_group": "Pbcn", "share_of_atoms": 0.5, "formation_energy_eV_per_atom": -1.599, "structure_is_from": "our own calculations"}, {"formula": "YAsO4", "space_group": "I4_1/amd", "share_of_atoms": 0.5, "formation_energy_eV_per_atom": -2.621, "structure_is_from": "the Materials Project"}], "energy_above_that_mixture_meV_per_atom": 27}, "structure": {"cell": {"a": 6.975, "c": 6.228}, "sites": [["Y", "2a", 0, 0, 0], ["In", "2c", 0, 0.5, 0.25], ["As", "2b", 0, 0, 0.5], ["As", "2d", 0, 0.5, 0.75], ["O", "8i", 0.1842, 0, 0.6769], ["O", "8i", 0.3198, 0, 0.0698]], "relaxed_in": "r²SCAN", "before_relaxation": {"source": "a calculated one, made by putting other elements into a structure from the Materials Project or the Crystallography Open Database and relaxing it with the learned potential PET-OMat", "space_group": "I-4m2", "cell": {"a": 7.086, "c": 6.301}, "sites": [["Y", "2a", 0, 0, 0], ["In", "2c", 0, 0.5, 0.25], ["As", "2b", 0, 0, 0.5], ["As", "2d", 0, 0.5, 0.75], ["O", "8i", 0.1828, 0, 0.681], ["O", "8i", 0.3194, 0, 0.0676]]}}, "notes_on_the_results": {"notes": ["Through its 8 O, Y shares edges with 4 In and 2 As, and corners with 4 As. Through its 8 O, In shares edges with 4 Y and 2 As, and corners with 4 As. Through its 4 O, As1 shares edges with 2 Y, and corners with 4 In. Through its 4 O, As2 shares edges with 2 In, and corners with 4 Y.", "The formation energy is relative to hcp Y (ferromagnetic in r²SCAN, unlike the real metal; the moments lower that metal by about 40 meV per Y atom), tetragonal In, black As (not its usual form) and O₂ molecules.", "No moments survive from a start with parallel spins.", "The band gap is direct, at Γ. The valence bands are as high at a point near k = (0, 0, 0.23), to within 0.01 eV. Here k is in the reciprocal axes of the conventional cell."]}, "run_times": {"relaxation_and_ground_state": ["r²SCAN single point, 2 runs (12 atoms): 8 s (4×4×4 k-mesh, spin-polarised) and 14 s (256 k-points) on 4 vCPUs (AMD EPYC).", "r²SCAN relaxation (12 atoms, 4×4×4 k-mesh, 5 steps): 11 s on 4 vCPUs (AMD EPYC).", "r²SCAN single point with band energies, 2 runs (12 atoms, 4×4×4 k-mesh): 6 s (bands at 9 k-points) and 13 s (bands at 61 k-points) on 4 vCPUs (AMD EPYC).", "Together these used 3.5 vCPU-minutes."]}}